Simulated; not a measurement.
{"formula": "Cs5AsP4Se12", "space_group": "P4_2/m", "property": "Bader charges", "method": {"name": "r²SCAN+rVV10, with Bader's analysis of the density", "program": "our DFT code", "known_error": "In our tests on over 100 crystals, our DFT code's and VASP's mean charges of an element differed by 0.01 e in the median, and by about 0.3 e at most, in perchlorates, where our DFT code's match a calculation with all the electrons."}, "notes": ["Sites are numbered by element in the order of the structure's list, and are given only where an element's atoms differ by 0.05 e or more.", "A Bader charge is not an oxidation state: in a salt it's usually smaller, and in an alloy it also counts how the atoms share the space.", "Our own script averages the atoms' charges, and gives any maximum of the density on a bond between two like atoms of a non-metal or metalloid to those atoms.", "The remaining notes are on the crystal's structure and ground state.", "The gap in r²SCAN+rVV10 is typically 20 to 30% too narrow, by our tests."], "values": {"mean_charges_e": {"Cs": 0.81, "As": 0.67, "P": 0.45, "Se": -0.54}, "charges_of_unlike_sites_e": {"Se1": -0.48, "Se2": -0.55, "Se3": -0.51, "Se4": -0.61}, "mean_basin_volumes_Å3": {"Cs": 38.4, "As": 17.4, "P": 14.7, "Se": 36.6}}, "structure": {"cell": {"a": 13.827, "c": 7.556}, "sites": [["Cs", "2a", 0, 0, 0], ["Cs", "4j", 0.3222, 0.341, 0], ["Cs", "4j", 0.3236, 0.9689, 0], ["As", "2c", 0, 0.5, 0], ["P", "4j", 0.1155, 0.7452, 0], ["P", "4j", 0.2039, 0.6066, 0], ["Se", "4j", 0.0349, 0.3091, 0], ["Se", "4j", 0.3555, 0.6331, 0], ["Se", "8k", 0.1485, 0.5263, 0.2332], ["Se", "8k", 0.1526, 0.8206, 0.2418]], "relaxed_in": "r²SCAN+rVV10", "starting_structure": "a measured one from the Crystallography Open Database"}, "ground_state": {"method": "r²SCAN+rVV10", "program": "our DFT code", "energy_above_hull_meV_per_atom": 0, "magnetic_order": "none"}, "notes_on_the_results": {"notes": ["The basins leave out 2% of the cell, where the density is under 0.001 electrons per bohr³."]}, "run_times": {"this_property": ["Our DFT code, r²SCAN+rVV10 single point with Bader charges (44 atoms, 45 k-points): 80 s on 16 vCPUs (Intel Xeon)."]}}